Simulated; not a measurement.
{"formula": "BiGeTe3", "space_group": "P-31m", "property": "phonon spectrum", "method": {"name": "harmonic phonons by finite displacements in r²SCAN+rVV10", "program": "The DFT code for the forces and phonopy 4.13 for the interpolation, with our own scripts for the force constants and sums", "known_error": "In our tests of r²SCAN on insulators without moments, the highest optical frequency at Γ, without any longitudinal shift, was typically 1.3% from the measured one (91 crystals) and the entropy at 298 K 1.2% (62), with nine in ten within about 6 and 4%, but one soft polar mode was 30% too low."}, "notes": ["The force constants are from frozen waves at 4 distinct wavevectors, on a superlattice that is at least 14 Å across.", "The LO–TO splitting is from Born charges and ε∞ found by perturbation theory with r²SCAN.", "The sums over the modes are given whether or not the crystal survives to each temperature, and leave out anharmonicity and thermal expansion.", "An instability between the calculated wavevectors could be missed, as could a weak one to a uniform strain.", "The Debye temperature is that of a Debye spectrum with the same mean frequency, and can lie far from the usual one, which rests on the sound waves.", "The dispersion's lines are in the reciprocal axes of the conventional cell, and run from Γ up to the wave that doubles the primitive cell. A point with * is interpolated, which is least sure for the lowest branches, and can make a real mode imaginary. At ζ = 0 the longitudinal modes have their shift for that direction.", "The vibrations are calculated without spin–orbit coupling, which can shift them with such heavy atoms.", "The remaining notes are on the crystal's structure and ground state.", "Without spin–orbit coupling, the gap in r²SCAN+rVV10 of a compound of Pb, Bi or Po can be far wider than the real one, as it is in PbTe and Bi₂Te₃.", "With spin–orbit coupling a gap in r²SCAN+rVV10 is usually too narrow, so it needn't be nearer the real one than the gap without."], "values": {"has_imaginary_modes": false, "highest_frequency_cm-1": 289, "optical_frequencies_at_gamma_cm-1": [24, 56, 59, 59, 63, 63, 67, 73, 73, 76, 76, 88, 88, 91, 100, 100, 103, 103, 108, 129, 131, 169, 219, 219, 225, 225, 289], "frequencies_at_zone_boundary_cm-1": {"A": [17, 17, 30, 31, 62, 63, 63, 67, 67, 72, 72, 77, 87, 87, 87, 96, 96, 100, 100, 102, 102, 104, 129, 137, 170, 218, 218, 224, 224, 288], "M": [26, 27, 38, 43, 45, 51, 57, 58, 61, 69, 78, 82, 82, 88, 91, 97, 97, 101, 102, 105, 109, 115, 116, 131, 167, 220, 224, 224, 230, 288], "L": [28, 30, 39, 40, 44, 48, 52, 52, 62, 70, 72, 75, 87, 91, 95, 95, 98, 102, 103, 106, 107, 107, 116, 129, 168, 221, 225, 225, 229, 288]}, "dispersion_cm-1": {"(ζ, 0, 0)": {"ζ = 0": [0, 0, 0, 24, 56, 59, 59, 63, 63, 67, 73, 73, 76, 88, 88, 91, 100, 100, 100, 103, 108, 113, 129, 131, 169, 219, 219, 225, 232, 289], "ζ = 1/4*": [11, 24, 29, 35, 51, 55, 55, 59, 60, 72, 73, 74, 85, 88, 93, 94, 97, 97, 104, 106, 108, 113, 123, 131, 167, 220, 222, 225, 231, 289], "ζ = 1/2": [26, 27, 38, 43, 45, 51, 57, 58, 61, 69, 78, 82, 82, 88, 91, 97, 97, 101, 102, 105, 109, 115, 116, 131, 167, 220, 224, 224, 230, 288]}, "(ζ, ζ, 0)": {"ζ = 0": [0, 0, 0, 24, 56, 59, 59, 63, 63, 67, 73, 73, 76, 88, 88, 91, 100, 100, 100, 103, 108, 113, 129, 131, 169, 219, 219, 225, 232, 289], "ζ = 1/3*": [33, 33, 33, 45, 45, 48, 61, 61, 67, 74, 74, 77, 81, 81, 87, 96, 96, 102, 102, 107, 115, 115, 115, 129, 168, 222, 222, 228, 228, 288], "ζ = 1/2": [26, 27, 38, 43, 45, 51, 57, 58, 61, 69, 78, 82, 82, 88, 91, 97, 97, 101, 102, 105, 109, 115, 116, 131, 167, 220, 224, 224, 230, 288]}, "(0, 0, ζ)": {"ζ = 0": [0, 0, 0, 24, 57, 59, 59, 63, 63, 67, 73, 73, 76, 76, 88, 88, 91, 100, 100, 103, 103, 108, 131, 133, 169, 219, 219, 225, 225, 289], "ζ = 1/4*": [12, 12, 21, 27, 59, 61, 61, 65, 65, 71, 72, 72, 81, 81, 90, 93, 93, 99, 99, 104, 104, 106, 130, 135, 170, 219, 219, 224, 224, 289], "ζ = 1/2": [17, 17, 30, 31, 62, 63, 63, 67, 67, 72, 72, 77, 87, 87, 87, 96, 96, 100, 100, 102, 102, 104, 129, 137, 170, 218, 218, 224, 224, 288]}}, "density_of_states": {"bin_width_cm-1": 20, "percent_of_modes": [1, 10, 15, 14, 19, 17, 5, 0, 3, 0, 1, 12, 0, 0, 3]}, "mean_frequency_cm-1": 107, "mean_frequency_by_element_cm-1": {"Bi": 69, "Ge": 185, "Te": 94}, "debye_temperature_of_the_mean_frequency_K": 205, "widest_gap_cm-1": 56, "branch_groups": [{"branches": 24, "range_cm-1": [0, 137], "kinetic_energy_percent": {"Te": 68, "Bi": 25}}, {"branches": 1, "range_cm-1": [167, 170], "kinetic_energy_percent": {"Te": 54, "Ge": 42}}, {"branches": 4, "range_cm-1": [218, 232], "kinetic_energy_percent": {"Ge": 73, "Te": 26}}, {"branches": 1, "range_cm-1": [288, 289], "kinetic_energy_percent": {"Ge": 96}}], "zero_point_energy_meV_per_atom": 19.9, "vibrational_free_energy_meV_per_atom": {"50 K": 18, "100 K": 9, "200 K": -22, "298 K": -65, "600 K": -241, "1000 K": -534}, "vibrational_entropy_J_per_K_mol_atoms": {"50 K": 10.0, "100 K": 21.9, "200 K": 37.1, "298 K": 46.7, "600 K": 63.8, "1000 K": 76.5}, "isochoric_heat_capacity_J_per_K_mol_atoms": {"50 K": 13.7, "100 K": 20.1, "200 K": 23.4, "298 K": 24.2, "600 K": 24.8, "1000 K": 24.9}, "isochoric_specific_heat_at_298_K_J_per_g_K": 0.182, "mean_on_site_force_constant_N_per_m": {"Bi": 73, "Ge": 175, "Te": 82}, "rms_displacement_along_one_axis_at_298_K_Å": {"Bi": 0.141, "Ge": 0.126, "Te": 0.134}, "rms_displacement_along_one_axis_at_0_K_Å": {"Bi": 0.04, "Ge": 0.045, "Te": 0.043}, "rms_displacement_by_axis_at_298_K_Å": {"Bi": {"c": 0.167, "perpendicular to c": 0.126}, "Ge": {"c": 0.138, "perpendicular to c": 0.12}, "Te": {"c": 0.14, "perpendicular to c": 0.131}}}, "structure": {"cell": {"a": 7.359, "c": 7.258}, "sites": [["Bi", "2c", "1/3", "2/3", 0], ["Ge", "2e", 0, 0, 0.1661], ["Te", "6k", 0.3349, 0, 0.277]], "relaxed_in": "r²SCAN+rVV10", "starting_structure": "a calculated one, made by putting other elements into a structure from the Materials Project or the Crystallography Open Database and relaxing it with the learned potential PET-OMat"}, "ground_state": {"method": "r²SCAN+rVV10", "program": "dft", "energy_above_hull_meV_per_atom": 0, "magnetic_order": "none"}, "notes_on_the_results": {"notes": ["The optical frequencies at Γ are without the shift of the longitudinal modes, which takes none above the highest.", "The zone's boundary is listed only where a wave doubles the cell. The softest mode there has 51% of its kinetic energy on Te, 38% on Bi and 11% on Ge, and moves the atoms mostly perpendicular to c. Bi moves furthest."]}, "run_times": {"this_property": ["r²SCAN+rVV10 single point (10 atoms, 192 k-points): 22 s on 4 vCPUs (AMD EPYC).", "r²SCAN+rVV10 single point, 30 runs: from 18 s (10 atoms, 192 k-points) to 2.1 min (20 atoms, 96 k-points) on 16 vCPUs, summing to 27 min.", "r²SCAN DFPT permittivity and Born charges with their ground state (10 atoms, 5×5×5 k-mesh, further k-points of its own for the field's response): 67 s on 16 vCPUs (AMD EPYC).", "phonopy, phonon spectrum and thermal properties from given force constants (10 atoms): 3 s on 4 vCPUs (AMD EPYC).", "phonopy, phonon density of states from given force constants (10 atoms): 2 s on 4 vCPUs (AMD EPYC).", "phonopy, phonon dispersion from given force constants (10 atoms): 2 s on 4 vCPUs (AMD EPYC).", "Together these used 7.5 vCPU-hours."]}}